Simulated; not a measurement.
{"formula": "C20H14N2", "space_group": "P-1", "property": "relaxed structure and formation energy", "method": {"name": "r²SCAN+rVV10", "program": "dft", "known_error": "On molecular and organic crystals with hydrogen in our tests, none with a Hubbard U, it put 14 formation energies 0.1 eV per atom below their measured enthalpies, and made volumes 5% too small, on average. Its competing phases and elements may have used any of our builds. Put on one zero, their energies agreed within 0.13 meV per atom in nine of ten, but about one magnetic run in fifty ended in another state."}, "notes": ["The hull is built from a list of measured and predicted phases of these elements, in the same method. Most of those were relaxed by a learned potential and then loosely by DFT, which in a few left the potential's cell as it was.", "The formation energy leaves out zero-point energy, which matters with so much hydrogen.", "The cohesive energy is relative to free atoms, and not to free molecules.", "An organic compound can lie far above the hull and still keep, since its bonds change only over high barriers.", "The groups are judged by their atoms' distances, and leave out bonds to metals.", "A label such as C1 counts that element's sites, in the structure's order.", "The formation energy is relative to graphite, H₂ molecules and N₂ molecules.", "Our list of phases has no other structure of this formula, so none was compared.", "In a crystal of molecules, the gap in r²SCAN+rVV10 was typically 35 to 45% narrower than by G₀W₀ in our tests."], "values": {"formation_energy_eV_per_atom": 0.152, "energy_above_hull_meV_per_atom": 304, "cohesive_energy_eV_per_atom": 5.31, "band_gap_eV": 2.99, "gap_is_direct": true, "least_direct_gap_eV": 2.99, "density_g_per_cm3": 1.33, "volume_Å3_per_atom": 9.79, "magnetic_order": "none", "covalent_groups_of_non_metals_per_formula_unit": {"C10H8N2": 1, "C10H6": 1}, "dimensions_of_bonding": 0, "is_polar": false, "nearest_neighbours_Å": {"C–H": 1.08, "C–C": 1.21, "C–N": 1.33}, "neighbours": {"C1 and C10": "3 C at 1.40 to 1.48 Å", "C2 and C5": "1 H at 1.09 Å, 1 N at 1.33 Å and 1 C at 1.39 Å (N–C–C 124°)", "C3, C4, C7 and C9": "1 H at 1.08 Å and 2 C at 1.38 to 1.40 Å (C–C–C 120 to 121°)", "C6": "1 H at 1.08 Å and 1 C at 1.21 Å", "C8": "2 C at 1.21 and 1.42 Å (178° apart)", "H1, H2, H3, H4, H5, H6 and H7": "1 C at 1.08 to 1.09 Å", "N": "2 C at 1.33 Å (117° apart)"}, "lowest_mixture_of_other_formulas": [{"formula": "C", "share_of_atoms": 0.5}, {"formula": "CH4", "space_group": "I-43m", "share_of_atoms": 0.278, "formation_energy_eV_per_atom": -0.258, "structure_is_from": "the Materials Project"}, {"formula": "NH3", "space_group": "P2_13", "share_of_atoms": 0.222, "formation_energy_eV_per_atom": -0.365, "structure_is_from": "the Materials Project"}], "energy_above_that_mixture_meV_per_atom": 304}, "measured": ["Measured at 173 K: a = 6.280 Å, b = 7.449 Å, c = 8.766 Å, α = 81.45°, β = 73.97° and γ = 74.08° (Bosch, Crystal Growth & Design, 2010; COD 4501920). The relaxed volume is 6.7% smaller. In the measured cell, the relaxed fractional coordinates put every atom but H within 0.11 Å of its measured place, and every H within 0.27 Å. A measured place of H is often rough, above all where it was found with X-rays, which hardly see H and put it too near the atom that it is bonded to. One C atom's nearest C in the measured crystal lies at 1.18 Å, and in the relaxed one those two lie 1.21 Å apart. Either the calculation or the measurement may be at fault, since published coordinates are often much less sure than the cell.", "Measured: volume 10.50 Å³/atom (173 K, diffraction)."], "structure": {"cell": {"a": 6.265, "b": 7.34, "c": 8.389, "alpha": 79.94, "beta": 73.38, "gamma": 73.48}, "sites": [["C", "2i", 0.0118, 0.0813, 0.0348], ["C", "2i", 0.1394, 0.6619, 0.7885], ["C", "2i", 0.1706, 0.8125, 0.8514], ["C", "2i", 0.2184, 0.1372, 0.9909], ["C", "2i", 0.2332, 0.289, 0.0613], ["C", "2i", 0.2569, 0.6643, 0.3], ["C", "2i", 0.287, 0.0664, 0.4622], ["C", "2i", 0.3354, 0.763, 0.3577], ["C", "2i", 0.3649, 0.183, 0.5335], ["C", "2i", 0.4203, 0.8817, 0.4279], ["H", "2i", 0.1209, 0.1172, 0.4336], ["H", "2i", 0.1806, 0.5767, 0.2526], ["H", "2i", 0.2816, 0.5789, 0.7009], ["H", "2i", 0.26, 0.3251, 0.5595], ["H", "2i", 0.3367, 0.8456, 0.8086], ["H", "2i", 0.3685, 0.0651, 0.9027], ["H", "2i", 0.3936, 0.333, 0.0264], ["N", "2i", 0.059, 0.3893, 0.1706]], "relaxed_in": "r²SCAN+rVV10", "before_relaxation": {"source": "a measured one from the Crystallography Open Database", "space_group": "P-1", "cell": {"a": 6.28, "b": 7.449, "c": 8.766, "alpha": 81.45, "beta": 73.97, "gamma": 74.08}, "sites": [["C", "2i", 0.0141, 0.0807, 0.0339], ["C", "2i", 0.1233, 0.6724, 0.7908], ["C", "2i", 0.1581, 0.8191, 0.8503], ["C", "2i", 0.2156, 0.1395, 0.986], ["C", "2i", 0.2357, 0.2872, 0.0539], ["C", "2i", 0.2599, 0.6677, 0.304], ["C", "2i", 0.2938, 0.0655, 0.4588], ["C", "2i", 0.3347, 0.7641, 0.3602], ["C", "2i", 0.3724, 0.1806, 0.5274], ["C", "2i", 0.42, 0.883, 0.4305], ["H", "2i", 0.1519, 0.1109, 0.4305], ["H", "2i", 0.1998, 0.5901, 0.2589], ["H", "2i", 0.2456, 0.6062, 0.7128], ["H", "2i", 0.2842, 0.3047, 0.5463], ["H", "2i", 0.3003, 0.8524, 0.8124], ["H", "2i", 0.3395, 0.0778, 0.9064], ["H", "2i", 0.3766, 0.3229, 0.0193], ["N", "2i", 0.0708, 0.3836, 0.165]]}}, "notes_on_the_results": {"notes": ["DFT reaches this structure both by itself and after a learned potential has taken the relaxation's first steps. No distortion of lower symmetry was looked for, except any that an order of spins or orbitals brings, so the crystal may be unstable against one.", "Its volume ends 7% smaller than in the measured structure from which it began. The calculation leaves out thermal and zero-point expansion.", "The strongest bonds, judged by their lengths, form separate C₁₀H₈N₂ and C₁₀H₆ groups, and the shortest contact between those is H–N at 2.04 Å. Between atoms other than H it is C–N at 3.12 Å.", "No moments survive from a start with parallel spins.", "The band gap is direct, at a point near k = (0.43, 0.06, 0.22). The conduction bands are as low at a point near k = (0.38, 0.17, 0.09), to within 0.01 eV. Here k is in the reciprocal axes of the conventional cell."]}, "run_times": {"relaxation_and_ground_state": ["The learned potential PET-MAD, first guess at the structure, which DFT may not use (36 atoms): 36 s on 4 vCPUs (AMD EPYC).", "r²SCAN+rVV10 single point, 2 runs (36 atoms, spin-polarised): 11 s (30 k-points) and 11 s (32 k-points) on 16 vCPUs (AMD EPYC).", "r²SCAN+rVV10 relaxation, 5 runs (36 atoms): from 8 s (32 k-points, 2 steps) to 22 s (30 k-points, 14 steps) on 16 vCPUs (AMD EPYC), summing to 68 s.", "r²SCAN+rVV10 single point with band energies, 3 runs (36 atoms, 32 k-points): from 8 s (bands at 15 k-points) to 12 s (bands at 132 k-points) on 16 vCPUs (AMD EPYC), summing to 30 s.", "Together these used 34 vCPU-minutes."]}}